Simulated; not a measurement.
{"series": "Adatoms on one layer of pseudomorphic Cu on Ta(110)", "what_changes": "the adatom", "about": "These values are gathered from the members' own records, and the series may have further members that aren't given here. A pair of members is compared in the methods that have both. The methods disagree on it if two put it in opposite orders, each by more than any stated margin, and it's otherwise too close to tell if one is within that margin. Signs are counted likewise. A percentage is null where the mean size is within the margin. Agreement between methods doesn't show that they're right.", "quantities": [{"quantity": "adsorption energy, in eV", "methods_and_checks": ["Plane-wave PAW in the DFT code. Sites and paths were searched on a learned potential that was corrected to each member's first method, and were converged in every semilocal one, while any hybrid's values are single points. An adsorption energy is from the clean slab and the free atom, and is negative where the atom binds. Against 26 measured adsorption energies of metal atoms, nearly all on metals, r²SCAN+rVV10's median error is 26% (0.53 eV; always guessing the measured median gives 15%), and it binds too strongly in 21. That misses our mark of 10%."], "members": [{"member": "Co", "note": "Its own record lists a doubt, and the adatom is only metastable on the surface.", "r²SCAN+rVV10": -4.585, "PBEsol": -5.672, "RPBE": -3.917}, {"member": "Cu", "note": "Its own record lists a doubt, and the adatom is only metastable on the surface. In PBEsol its slab has a lower, reconstructed top layer, from which any adsorption energy counts.", "r²SCAN+rVV10": -4.052, "PBEsol": -3.956, "RPBE": -2.724}], "agreement": {"margin": 0.02, "all methods": {"on_each_member's_sign": {"agree": 2, "disagree": 0}, "on_each_pair's_order": {"agree": 1, "disagree": 0}}, "PBEsol against r²SCAN+rVV10": {"on_each_member's_sign": {"agree": 2, "disagree": 0}, "on_each_pair's_order": {"agree": 1, "disagree": 0}, "mean_difference": -0.496, "mean_absolute_difference_as_percent_of_the_mean_size": 13.7, "mean_absolute_difference_in_changes_between_members_as_percent_of_their_mean_size": 222.0}, "RPBE against r²SCAN+rVV10": {"on_each_member's_sign": {"agree": 2, "disagree": 0}, "on_each_pair's_order": {"agree": 1, "disagree": 0}, "mean_difference": 0.998, "mean_absolute_difference_as_percent_of_the_mean_size": 23.1, "mean_absolute_difference_in_changes_between_members_as_percent_of_their_mean_size": 123.8}}}]}